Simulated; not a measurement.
{"formula": "Ir2CuGa2", "space_group": "P4/mbm", "property": "orbital make-up of the electronic states", "method": {"name": "r²SCAN, with Löwdin's projections of the states", "program": "our DFT code", "known_error": "In our tests on 61 crystals, our DFT code and VASP agreed within 0.05 eV on a centre and 1 point on a share nine times in ten, but another choice of orbitals often changes a share by 10 to 60% of itself, and typically moves a centre by 0.1 eV, or by 0.3 for an early metal's d and 0.7 for a metal's p."}, "notes": ["Our DFT code projects the states on free atoms' orbitals, made orthogonal by Löwdin's method, and our own script averages over energy, so counts and shares are approximate.", "A shell's centre is the mean energy of the middle 80% of its filled states, over all its element's atoms, and its marks are the means around their 10% and 90% points. Its count includes its share of the bonds, so a formally empty shell has one too.", "Energies are from the Fermi level, and states are counted down to −12 eV, or −17 for Ga 4s and Ga 4p. A shell may have gaps between its marks, so its centre is a mean and needn't be a level. Weight in a distant band can pull a mark far out, and the centre too.", "Densities of states are of both spins, and are converged to about 5%, except beside narrow peaks and in dips. Those at the Fermi level are averaged over about 0.1 eV, so beside a steep edge they take in its tail.", "The rest of the states lies in shells that aren't named, such as most elements' outer s, or in no orbital, as between the atoms. Most metals' empty p shells aren't projected on, so their neighbours' counts and shares take in part of that weight.", "These states are calculated without spin–orbit coupling, which would split Ir 5d."], "structure": {"cell": {"a": 7.016, "c": 2.953}, "sites": [["Ir", "4g", 0.148, 0.648, 0], ["Cu", "2a", 0, 0, 0], ["Ga", "4h", 0.3484, 0.8484, 0.5]], "relaxed_in": "r²SCAN", "starting_structure": "a calculated one from the Alexandria database"}, "values": {"filled_shells": {"Ir 5d": {"electrons_per_atom": 8.1, "centre_eV": -2.89, "lower_mark_eV": -5.5, "upper_mark_eV": -1.0}, "Cu 3d": {"electrons_per_atom": 9.7, "centre_eV": -2.25, "lower_mark_eV": -3.6, "upper_mark_eV": -1.3}, "Ga 4s": {"electrons_per_atom": 1.1, "centre_eV": -7.53, "lower_mark_eV": -10.1, "upper_mark_eV": -3.5}, "Ga 4p": {"electrons_per_atom": 2.2, "centre_eV": -4.3, "lower_mark_eV": -8.3, "upper_mark_eV": -1.0}}, "states_at_the_fermi_level_per_eV_per_atom": 0.29, "mean_states_per_eV_per_atom_in_ranges_from_the_fermi_level": {"−1.5 to 0 eV": 0.76, "−0.3 to 0 eV": 0.29, "0 to 0.3 eV": 0.34, "0 to 1.5 eV": 0.27}, "shares_at_the_fermi_level_percent": {"Ir 5d": 53, "Ga 4p": 22, "Cu 3d": 10, "Ga 4s": 2, "the rest": 13}, "states_at_the_fermi_level_per_eV_per_atom_of_its_element": {"Ir 5d": 0.39, "Cu 3d": 0.15, "Ga 4s": 0.017, "Ga 4p": 0.16}}, "ground_state": {"method": "r²SCAN", "program": "our DFT code", "energy_above_hull_meV_per_atom": 109, "magnetic_order": "none"}, "notes_on_the_results": {"notes": ["Within 1.5 eV of the Fermi level the density of states, per eV and atom and averaged over about 0.1 eV, is highest (1.51) at the lower end of that range. Within 1.5 eV of the Fermi level it is lowest (0.23) at +1.40 eV."]}, "run_times": {"this_property": ["Our DFT code, r²SCAN single point with density of states (10 atoms, 300 k-points, 2,200-point k-mesh for the density of states): 24 s on 16 vCPUs (AMD EPYC)."]}}